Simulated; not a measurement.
{"formula": "SnVS3", "space_group": "Pnma", "property": "Mössbauer parameters", "of": {"nucleus": "119Sn"}, "method": {"name": "r²SCAN+rVV10", "program": "dft", "known_error": "In our tests its isomer shifts missed 27 measured ones by 0.12 mm/s on average, and its splittings were typically a quarter off, and too large for tin(II)."}, "notes": ["The parameters are for atoms at rest. Velocities are for the γ ray of 23.87 keV. The splitting has the sign of eQVzz, for the excited level's tabulated quadrupole moment Q of −132 mb (Stone, IAEA, INDC(NDS)-0833, 2021).", "The hyperfine field rests on the calculated magnetic order, leaves out its orbital and dipolar parts, and isn't given as a value. At Sb in Pd₂MnSb it was 15% too large (Phys. Rev. C 13, OSTI 7362589).", "The isomer shift is against CaSnO₃ or SnO₂, from the density at the nucleus by a straight line that is fitted to the measured shifts of 27 sites. How well it ranks similar crystals hasn't been tested.", "Spin–orbit coupling is left out, which can move the gradients at and beside Sn. In our tests it moved some heavy elements' by next to nothing, and Bi's in Bi₂Se₃ by over half.", "The gradients are those of the magnetic state, whose order, uneven filling of the orbitals or slight distortion can give a site a gradient or an asymmetry that the structure's symmetry forbids.", "Where the asymmetry is near 1, the signs and Vzz's axis say little.", "The remaining notes are on the crystal's structure and ground state.", "Without a U, r²SCAN+rVV10 can turn an insulating sulfide or selenide with moments into a metal, as r²SCAN did GaV₄S₈ in our tests, though most such metals had no gap in HSE06 either.", "r²SCAN+rVV10 can give a metal moments that are too large, or that the real one lacks, and can choose the wrong order."], "values": {"sites": {"Sn": {"isomer_shift_mm_per_s": 2.97, "quadrupole_splitting_mm_per_s": -0.68, "Vzz_1e21_V_per_m2": 7.26, "asymmetry": 0.93, "Vzz_axis": "along c", "contact_hyperfine_field_T": null}}}, "structure": {"cell": {"a": 8.552, "b": 3.621, "c": 13.01}, "sites": [["Sn", "4c", 0.0292, 0.25, 0.1599], ["V", "4c", 0.1471, 0.25, 0.5366], ["S", "4c", 0.0045, 0.25, 0.3885], ["S", "4c", 0.1812, 0.25, 0.9832], ["S", "4c", 0.2728, 0.25, 0.7055]], "relaxed_in": "r²SCAN+rVV10", "starting_structure": "a calculated one from the Alexandria database"}, "ground_state": {"method": "r²SCAN+rVV10", "program": "dft", "energy_above_hull_meV_per_atom": 92, "magnetic_order": "ferromagnetic"}, "notes_on_the_results": {"notes": ["At Sn the calculation gives a contact hyperfine field of −98.7 T, counted as positive along the crystal's net spin moment.", "By Löwdin's projections, Sn's valence shell holds 1.67 s and 1.78 p electrons, of which the p orbital along the axis of Vzz holds 0.56 electrons, and the two across it 0.61 each on average. These counts move charge from anions to cations, so they compare only between sites with like neighbours, and to about 0.03 electron. In our tests an imbalance of under 0.2 electron followed the gradient poorly. In a few test crystals an s electron was worth about +3.6 mm/s of shift, and a p electron −0.4."]}, "run_times": {"this_property": ["r²SCAN+rVV10 single point with electric field gradients, 2 runs (20 atoms, spin-polarised): 51 s (240 k-points) and 87 s (480 k-points) on 16 vCPUs (AMD EPYC).", "r²SCAN+rVV10 single point (20 atoms, 216 k-points, spin-polarised): 87 s on 16 vCPUs (AMD EPYC).", "Together these used 60 vCPU-minutes."]}}